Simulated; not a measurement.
{"material": "amorphous Al₀.₅Ti₀.₅O₁.₅N₀.₁₇ on GaN", "family": "amorphous insulators on GaN and silicon carbide", "design": {"channel": "GaN", "host": "Al", "guest": "Ti", "share": 0.5, "nitrogen": 0.1}, "what": "one cell of amorphous Al₀.₅Ti₀.₅O₁.₅N₀.₁₇", "formula": "Al21Ti21N7O63", "method": "Quenched from the melt with the learned potential PET-MAD, which also gave the vibrations, and relaxed with its cell in r²SCAN (our DFT code). The gap with vibrations is from one snapshot, so its difference from the gap at rest is noisy. A gap is at Γ. It passes over one filled level for every 20 anions, and up to as many empty ones that are spread over fewer than ten atoms. The optical permittivity is from r²SCAN in VASP.", "check_against_measurements": {"summary": "Barriers for holes were compared with 18 photoemission values from three groups, mostly of simple oxides on GaN. A change of insulator within one group's values was 0.63 eV off, against 1.03 eV for predicting no change, but among the metal oxides alone it was hardly better than predicting no change. Barriers for electrons failed the same check (1.6 eV off, no better than no change), and oxynitrides, the interface's own dipole and the other properties are unchecked.", "properties": {"barrier for holes": {"bar": "missed, with an error in a change of 0.63 eV, where 0.5 was allowed and predicting no change gives 1.03", "least_change_taken_as_resolved": "0.65 eV"}}, "failed": {"barrier for electrons": "an error in a change of 1.63 eV, against a bar of 0.50 and 1.60 for predicting no change"}}, "known_limit": "Against 12 measured cases on GaN and SiC, ten of this method's conduction edges were within about 0.8 eV, as often high as low. MgO's was about 3 eV too low, and that of an oxide of Al and Ti 1.5 eV too high. So a change in the barrier for electrons between insulators was no better than predicting none.", "caveats": ["By our own rule, a cell is partly crystallised if its cations' strongest Bragg peak is over half a perfect crystal's. Glassy ones have 0.15 to 0.4 of it, and some lie between.", "The hybrid's gaps of these glasses can miss those of real films by about 2 eV either way. Silica's is 9.9 eV against a measured 8.9 (Afanas'ev and Stesmans, 2000), and MgO's barriers on GaN are 2.3 eV for holes and 0.1 for electrons, against a measured 1.2 and 2.8 (Supardan and colleagues, 2019)."], "quench_ps": 13.8, "partly_crystallised": false, "density_g_cm3": 3.157, "optical_permittivity_zz": 4.03, "gap_ev": {"r2scan": 3.141, "hse06": 4.059, "dielectric_dependent_pbe0": 4.808, "dielectric_dependent_pbe0_with_vibrations": 4.889}, "cations": {"Al": {"anions_around": 4.476, "median_bond_angstrom": 1.808}, "Ti": {"anions_around": 5.238, "median_bond_angstrom": 1.951}}, "largest_force_left_ev_angstrom": 0.181, "structure_from_learned_potential": {"lattice_angstrom": [[11.191, 0.0, 0.0], [0.0, 11.191, 0.0], [0.0, 0.0, 11.191]], "sites_fractional": [["O", 0.3024, 0.2935, 0.9848], ["O", 0.2023, 0.4407, 0.1451], ["O", 0.0869, 0.2378, 0.0622], ["O", 0.3545, 0.7106, 0.2407], ["Al", 0.4228, 0.3761, 0.3233], ["Al", 0.286, 0.957, 0.0463], ["Al", 0.6725, 0.2642, 0.3075], ["Ti", 0.991, 0.9009, 0.3893], ["O", 0.606, 0.1535, 0.2118], ["O", 0.4074, 0.5192, 0.0966], ["N", 0.9179, 0.1664, 0.8811], ["Ti", 0.4206, 0.5598, 0.7259], ["O", 0.8227, 0.3709, 0.5965], ["O", 0.7844, 0.7819, 0.2539], ["O", 0.676, 0.7359, 0.5379], ["Ti", 0.9174, 0.5825, 0.9204], ["Al", 0.178, 0.2392, 0.6799], ["O", 0.7246, 0.2021, 0.4436], ["N", 0.3944, 0.6016, 0.5528], ["Al", 0.7107, 0.2638, 0.6053], ["O", 0.8275, 0.6458, 0.0493], ["Al", 0.4087, 0.6836, 0.3951], ["O", 0.7828, 0.3244, 0.2146], ["Al", 0.8943, 0.4859, 0.6596], ["O", 0.0433, 0.0566, 0.3596], ["O", 0.9706, 0.7259, 0.87], ["Al", 0.4982, 0.2632, 0.7482], ["O", 0.5724, 0.3787, 0.3306], ["O", 0.4124, 0.06, 0.0513], ["O", 0.0507, 0.4936, 0.9106], ["O", 0.3676, 0.8177, 0.0382], ["O", 0.4888, 0.129, 0.8249], ["O", 0.9561, 0.9415, 0.7725], ["Al", 0.7544, 0.0583, 0.4937], ["O", 0.6766, 0.0933, 0.9744], ["O", 0.3394, 0.3209, 0.4493], ["N", 0.6535, 0.457, 0.0097], ["O", 0.3509, 0.52, 0.3404], ["O", 0.8411, 0.9396, 0.4384], ["Ti", 0.3632, 0.4327, 0.9535], ["Ti", 0.8293, 0.0727, 0.9998], ["Ti", 0.255, 0.4794, 0.5093], ["O", 0.2767, 0.461, 0.6731], ["Ti", 0.2915, 0.7374, 0.5977], ["O", 0.799, 0.1137, 0.6372], ["N", 0.3433, 0.8293, 0.4754], ["O", 0.7377, 0.789, 0.7813], ["O", 0.2744, 0.5386, 0.8703], ["Ti", 0.9729, 0.6956, 0.2552], ["O", 0.1325, 0.2544, 0.2712], ["Ti", 0.7312, 0.7842, 0.1024], ["Al", 0.5476, 0.5741, 0.0463], ["Ti", 0.0684, 0.4561, 0.248], ["O", 0.0746, 0.1129, 0.6627], ["O", 0.4652, 0.9217, 0.846], ["O", 0.87, 0.6364, 0.607], ["O", 0.8885, 0.3968, 0.0058], ["Ti", 0.4611, 0.9445, 0.429], ["Al", 0.426, 0.7768, 0.8929], ["O", 0.0119, 0.8529, 0.2307], ["Ti", 0.033, 0.6894, 0.5715], ["Ti", 0.0089, 0.2971, 0.9341], ["O", 0.2421, 0.1158, 0.4825], ["Al", 0.1884, 0.2528, 0.4218], ["O", 0.1756, 0.636, 0.5095], ["O", 0.249, 0.9586, 0.6978], ["O", 0.1393, 0.7459, 0.7054], ["Ti", 0.1215, 0.8854, 0.7877], ["O", 0.1246, 0.4514, 0.3911], ["N", 0.9733, 0.7192, 0.4137], ["O", 0.8117, 0.5273, 0.7984], ["Ti", 0.7202, 0.6718, 0.6759], ["Al", 0.5329, 0.0348, 0.9471], ["O", 0.6696, 0.3016, 0.7691], ["O", 0.5431, 0.2505, 0.5952], ["Al", 0.8646, 0.8394, 0.8534], ["O", 0.6013, 0.6798, 0.1444], ["O", 0.1428, 0.3233, 0.5542], ["O", 0.9061, 0.094, 0.1419], ["Al", 0.928, 0.0978, 0.7308], ["Al", 0.2849, 0.5741, 0.1976], ["Ti", 0.0583, 0.1048, 0.2029], ["Al", 0.4003, 0.0273, 0.7345], ["Al", 0.2309, 0.2846, 0.1269], ["Al", 0.4077, 0.1773, 0.5296], ["O", 0.6015, 0.8887, 0.0809], ["O", 0.8283, 0.8997, 0.9931], ["O", 0.1187, 0.3179, 0.8014], ["Ti", 0.4792, 0.8114, 0.1822], ["Al", 0.1509, 0.4797, 0.7828], ["O", 0.4475, 0.0236, 0.5852], ["O", 0.4222, 0.9515, 0.2522], ["Ti", 0.6445, 0.4443, 0.8407], ["N", 0.4702, 0.4098, 0.8221], ["N", 0.5408, 0.7843, 0.351], ["O", 0.0784, 0.885, 0.5359], ["O", 0.1882, 0.9186, 0.9239], ["Al", 0.1646, 0.0132, 0.5678], ["O", 0.188, 0.0323, 0.1437], ["O", 0.5089, 0.6463, 0.9127], ["O", 0.0449, 0.5273, 0.671], ["O", 0.4516, 0.1186, 0.3852], ["Ti", 0.4562, 0.1193, 0.2157], ["O", 0.598, 0.562, 0.7079], ["O", 0.3332, 0.199, 0.685], ["Ti", 0.6938, 0.8189, 0.4029], ["Ti", 0.7894, 0.4472, 0.1196], ["O", 0.9163, 0.5232, 0.2307], ["O", 0.124, 0.6206, 0.2252], ["O", 0.6309, 0.9655, 0.4578], ["O", 0.3676, 0.2679, 0.2139], ["O", 0.372, 0.7238, 0.7507]]}, "structure_after_r2scan": {"lattice_angstrom": [[11.151, 0.017, -0.406], [0.017, 11.388, -0.156], [-0.406, -0.156, 11.106]], "sites_fractional": [["O", 0.3165, 0.3003, 0.9755], ["O", 0.2084, 0.4362, 0.1436], ["O", 0.1098, 0.2235, 0.0442], ["O", 0.3533, 0.7077, 0.2397], ["Al", 0.4261, 0.3717, 0.339], ["Al", 0.2774, 0.9629, 0.0403], ["Al", 0.6719, 0.266, 0.3075], ["Ti", 0.9854, 0.8797, 0.3811], ["O", 0.6007, 0.1592, 0.2036], ["O", 0.418, 0.5276, 0.0899], ["N", 0.909, 0.1839, 0.8793], ["Ti", 0.4207, 0.5693, 0.7271], ["O", 0.8087, 0.3697, 0.6016], ["O", 0.7737, 0.8294, 0.2618], ["O", 0.6718, 0.7652, 0.5629], ["Ti", 0.9283, 0.57, 0.942], ["Al", 0.161, 0.2044, 0.6787], ["O", 0.7271, 0.1992, 0.4417], ["N", 0.4171, 0.5928, 0.5537], ["Al", 0.706, 0.2585, 0.6056], ["O", 0.8744, 0.6289, 0.0983], ["Al", 0.422, 0.6816, 0.4036], ["O", 0.7714, 0.3278, 0.2129], ["Al", 0.8846, 0.4825, 0.6667], ["O", 0.0301, 0.0512, 0.3385], ["O", 0.9723, 0.711, 0.8983], ["Al", 0.5199, 0.2624, 0.7635], ["O", 0.5759, 0.3759, 0.3464], ["O", 0.4003, 0.0653, 0.0519], ["O", 0.0523, 0.4789, 0.8979], ["O", 0.3569, 0.8237, 0.0311], ["O", 0.4838, 0.1331, 0.8315], ["O", 0.9254, 0.9503, 0.8061], ["Al", 0.763, 0.0599, 0.4906], ["O", 0.6799, 0.0884, 0.9675], ["O", 0.3444, 0.325, 0.4635], ["N", 0.6732, 0.4858, 0.0096], ["O", 0.3625, 0.5184, 0.3376], ["O", 0.8583, 0.9427, 0.4638], ["Ti", 0.3716, 0.4376, 0.9442], ["Ti", 0.8341, 0.07, 0.9823], ["Ti", 0.2804, 0.5058, 0.5127], ["O", 0.2732, 0.4566, 0.6619], ["Ti", 0.2585, 0.7938, 0.589], ["O", 0.7887, 0.116, 0.6407], ["N", 0.3615, 0.8203, 0.4783], ["O", 0.7393, 0.7691, 0.8125], ["O", 0.2704, 0.535, 0.8615], ["Ti", 0.9799, 0.672, 0.2447], ["O", 0.1242, 0.2616, 0.2638], ["Ti", 0.716, 0.8275, 0.1091], ["Al", 0.5514, 0.5901, 0.035], ["Ti", 0.0833, 0.4388, 0.2609], ["O", 0.0643, 0.0804, 0.7013], ["O", 0.4592, 0.9252, 0.8471], ["O", 0.8532, 0.6254, 0.6106], ["O", 0.9184, 0.3964, 0.0331], ["Ti", 0.4669, 0.9464, 0.4327], ["Al", 0.4059, 0.7851, 0.8818], ["O", 0.0138, 0.8237, 0.2268], ["Ti", 0.0182, 0.6681, 0.5723], ["Ti", 0.0164, 0.2987, 0.9293], ["O", 0.2649, 0.1189, 0.4273], ["Al", 0.1946, 0.2676, 0.4172], ["O", 0.1784, 0.648, 0.5262], ["O", 0.2579, 0.9399, 0.6924], ["O", 0.0704, 0.7851, 0.6806], ["Ti", 0.1112, 0.9286, 0.7635], ["O", 0.142, 0.4253, 0.4147], ["N", 0.9592, 0.716, 0.4146], ["O", 0.8211, 0.5197, 0.8095], ["Ti", 0.7152, 0.6745, 0.6845], ["Al", 0.5271, 0.0359, 0.9577], ["O", 0.6794, 0.302, 0.7841], ["O", 0.5415, 0.2426, 0.6067], ["Al", 0.8725, 0.8272, 0.8769], ["O", 0.5993, 0.707, 0.1274], ["O", 0.1011, 0.2108, 0.5276], ["O", 0.9092, 0.1062, 0.1259], ["Al", 0.9114, 0.093, 0.7431], ["Al", 0.2948, 0.5661, 0.1932], ["Ti", 0.0634, 0.1126, 0.191], ["Al", 0.3959, 0.031, 0.7302], ["Al", 0.2457, 0.2886, 0.1107], ["Al", 0.4059, 0.1727, 0.5263], ["O", 0.5875, 0.9203, 0.0872], ["O", 0.8273, 0.8959, 0.0102], ["O", 0.1154, 0.3095, 0.7827], ["Ti", 0.467, 0.8095, 0.1867], ["Al", 0.15, 0.4655, 0.7702], ["O", 0.4513, 0.0215, 0.5838], ["O", 0.42, 0.9502, 0.2569], ["Ti", 0.6566, 0.4506, 0.8426], ["N", 0.4784, 0.4136, 0.8207], ["N", 0.5476, 0.7776, 0.3515], ["O", 0.1209, 0.9065, 0.4893], ["O", 0.1769, 0.944, 0.9101], ["Al", 0.1323, 0.0596, 0.4675], ["O", 0.182, 0.02, 0.1465], ["O", 0.4883, 0.653, 0.9001], ["O", 0.0387, 0.5156, 0.6586], ["O", 0.4764, 0.1221, 0.39], ["Ti", 0.4551, 0.1183, 0.2225], ["O", 0.6007, 0.5656, 0.718], ["O", 0.3141, 0.1724, 0.6707], ["Ti", 0.6993, 0.8221, 0.4148], ["Ti", 0.8073, 0.4478, 0.1313], ["O", 0.9332, 0.4932, 0.2683], ["O", 0.1306, 0.6027, 0.2387], ["O", 0.6381, 0.9688, 0.4486], ["O", 0.3662, 0.2661, 0.2224], ["O", 0.3422, 0.7272, 0.7375]]}, "run_times": ["r²SCAN and HSE06 on the channel's crystal in our DFT code (4 atoms): 11 s on 16 vCPUs (Intel Xeon).", "melt, quench and vibrations of the glass with PET-MAD, 6 runs (112 atoms): 2,227 to 2,305 s each on 4 vCPUs (AMD EPYC).", "r²SCAN relaxation of the glass in our DFT code, 6 runs (112 atoms): 220 to 938 s each on 16 vCPUs (AMD EPYC).", "levels of the glass in our DFT code, once with HSE06 and twice with dielectric-dependent PBE0, 6 runs (112 atoms): 280 to 652 s each on 16 vCPUs (AMD EPYC).", "melt and quench of the insulator on the channel with PET-MAD, 10 runs (294 atoms): 1,378 to 2,989 s each on 16 vCPUs (AMD EPYC).", "r²SCAN relaxation of the stack in our DFT code, 10 runs (384 atoms): 382 to 1,257 s each on 16 vCPUs (AMD EPYC, Intel Xeon)."]}